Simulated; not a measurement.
{"formula": "YFeC", "space_group": "Imma", "property": "orbital make-up of the electronic states", "method": {"name": "r²SCAN, with Löwdin's projections of the states", "program": "our DFT code", "known_error": "In our tests on 61 crystals, our DFT code and VASP agreed within 0.05 eV on a centre and 1 point on a share nine times in ten, but another choice of orbitals often changes a share by 10 to 60% of itself, and typically moves a centre by 0.1 eV, or by 0.3 for an early metal's d and 0.7 for a metal's p."}, "notes": ["Our DFT code projects the states on free atoms' orbitals, made orthogonal by Löwdin's method, and our own script averages over energy, so counts and shares are approximate.", "A shell's centre is the mean energy of the middle 80% of its filled states, over all its element's atoms, and its marks are the means around their 10% and 90% points. Its count includes its share of the bonds, so a formally empty shell has one too.", "Energies are from the Fermi level, and states are counted down to −12 eV, or −17 for Y 4d and C 2p. A shell may have gaps between its marks, so its centre is a mean and needn't be a level. Weight in a distant band can pull a mark far out, and the centre too.", "Densities of states are of both spins, and are converged to about 5%, except beside narrow peaks and in dips. Those at the Fermi level are averaged over about 0.1 eV, so beside a steep edge they take in its tail.", "The rest of the states lies in shells that aren't named, such as most elements' outer s, or in no orbital, as between the atoms. Most metals' empty p shells aren't projected on, so their neighbours' counts and shares take in part of that weight.", "The d shell of Y is wide enough to take in part of the neighbours' states, so its weight in the filled states and at the Fermi level can be too high.", "The remaining notes are on the crystal's structure and ground state.", "r²SCAN puts the magnetic metals Cr, Fe and Co too low in energy beside many of their compounds, so one that has been made can seem unstable, most of all where that element is among its competing phases.", "r²SCAN can give a metal moments that are too large, or that the real one lacks, and can choose the wrong order."], "caution": "The crystal's structure or ground state is in some doubt; see the notes after the results.", "values": {"filled_shells": {"Y 4d": {"electrons_per_atom": 2.1, "centre_eV": -2.36, "lower_mark_eV": null, "upper_mark_eV": -0.4}, "Fe 3d": {"electrons_per_atom": 6.6, "centre_eV": -2.84, "lower_mark_eV": -5.2, "upper_mark_eV": -0.8}, "C 2p": {"electrons_per_atom": 3.4, "centre_eV": -3.98, "lower_mark_eV": -5.7, "upper_mark_eV": -1.7}}, "states_at_the_fermi_level_per_eV_per_atom": 0.19, "mean_states_per_eV_per_atom_in_ranges_from_the_fermi_level": {"−1.5 to 0 eV": 0.61, "−0.3 to 0 eV": 0.53, "0 to 0.3 eV": 0.48, "0 to 1.5 eV": 0.67}, "shares_at_the_fermi_level_percent": {"Fe 3d": 62, "Y 4d": 26, "C 2p": 6, "the rest": 6}, "states_at_the_fermi_level_per_eV_per_atom_of_its_element": {"Y 4d": 0.15, "Fe 3d": 0.35, "C 2p": 0.033}}, "structure": {"cell": {"a": 3.759, "b": 5.005, "c": 10.114}, "sites": [["Y", "4e", 0, 0.25, 0.1033], ["Fe", "4e", 0, 0.25, 0.6706], ["C", "4e", 0, 0.25, 0.8589]], "relaxed_in": "r²SCAN", "starting_structure": "a calculated one from the Alexandria database"}, "ground_state": {"method": "r²SCAN", "program": "our DFT code", "energy_above_hull_meV_per_atom": 124, "magnetic_order": "antiferromagnetic"}, "notes_on_the_results": {"notes": ["Part of Y 4d lies far down, among the s bands, which pull its lower mark down to −7.6 eV, so that isn't given as a value.", "Within 1.5 eV of the Fermi level the density of states, per eV and atom and averaged over about 0.1 eV, is highest (1.21) at +0.80 eV. It stays above half of that from +0.53 to +1.08 eV. Within 1.5 eV of the Fermi level it is lowest (0.19) at the Fermi level.", "The remaining notes are on the crystal's structure and ground state.", "Another structure of this formula, one built by analogy with a form of YCoC, in space group P4_2/mmc, lies 92 meV per atom below the crystal."]}, "run_times": {"this_property": ["Our DFT code, r²SCAN single point with density of states (6 atoms, 10×10×10 k-mesh, 19×19×19 k-mesh for the density of states, spin-polarised): 96 s on 16 vCPUs (AMD EPYC)."]}}